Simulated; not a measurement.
{"formula": "RbNaV2O6", "space_group": "C2/c", "property": "refractive index and optical absorption", "method": {"name": "r²SCAN by independent particles, moved to HSE06's gap, without excitons, local fields, phonons or spin–orbit coupling", "program": "dft", "known_error": "In our tests on 54 crystals with direct gaps over 1.2 eV, it missed the refractive index measured below the gap by 3% on average, while Abbe numbers were about a quarter too high, and absorption near the edge was often only half the measured."}, "notes": ["The onsets share the error of HSE06's gap. In our tests on 35 oxides of early transition metals to which it gave over 4 eV, HSE06's gap was always wider than the measured one, mostly an edge of absorption, by 1.0 eV on average.", "Coordinates of k are in the reciprocal axes of the conventional cell.", "The remaining notes are on the crystal's structure and ground state.", "In a chromate or an alkali metal's vanadate, the gap in r²SCAN can be too wide, as four were by 15 to 23% in our tests."], "structure": {"cell": {"a": 10.62, "b": 10.361, "c": 5.821, "beta": 103.24}, "sites": [["Rb", "4e", 0, 0.1979, 0.25], ["Na", "4e", 0, 0.5968, 0.25], ["V", "8f", 0.2158, 0.0825, 0.793], ["O", "8f", 0.1251, 0.421, 0.1419], ["O", "8f", 0.1557, 0.0118, 0.0302], ["O", "8f", 0.1605, 0.2297, 0.7376]], "relaxed_in": "r²SCAN", "starting_structure": "a guess, made by putting other elements into another crystal's structure, and relaxing or resizing it with learned potentials"}, "values": {"refractive_index_at_long_wavelengths": 1.86, "electronic_permittivity": 3.44, "refractive_index_at_589_nm": 1.9, "refractive_index_at_589_nm_by_polarisation": {"at 7° from c": 1.82, "nearly perpendicular to the bc plane": 1.94, "along b": 1.94}, "birefringence_at_long_wavelengths": 0.117, "birefringence_at_589_nm": 0.123, "abbe_number": 25, "onset_of_direct_absorption_at_1_per_μm_eV": 4.87, "onset_above_band_gap_eV": 0.01, "onset_of_direct_absorption_at_10_per_μm_eV": 4.96, "direct_absorption_at_589_nm_per_μm": 0, "efficiency_of_an_ideal_solar_cell_0.5_μm_thick_by_direct_absorption_percent": 0.0}, "ground_state": {"method": "r²SCAN", "program": "dft", "energy_above_hull_meV_per_atom": 0, "magnetic_order": "none"}, "notes_on_the_results": {"notes": ["Every transition is moved up by 1.24 eV, which makes the least direct gap 4.87 eV, as in HSE06. That is also its band gap, to within 0.02 eV.", "The transition across r²SCAN's least direct gap, at a point near k = (1, 0, −0.33), is weak: its Kane energy 2|p|²/m is 0.10 eV, as a mean over polarisations. That is summed over the 2 transitions within about 0.03 eV of the lowest. The first transition at that point whose mean Kane energy is 1 eV or more lies 1.44 eV higher. But absorption is strong just above that gap, so the transition across the least direct gap doesn't describe the edge.", "The polarisations' onsets lie close together: their spread, from where one reaches 1 per μm to where all do, is 0.02 eV.", "Up to 12 eV, the mean ε₂, smoothed by 0.1 eV, has peaks of 4.5 at 5.9 eV, 3.8 at 8.0 eV, 4.9 at 9.3 eV and 1.4 at 11.6 eV."]}, "run_times": {"this_property": ["HSE06 single point with band energies (20 atoms, 24 k-points, bands at 6 k-points): 21 s on 16 vCPUs (AMD EPYC).", "r²SCAN single point with independent-particle optics (20 atoms, 60 k-points, 165 bands, k·p interpolation between the k-points): 2.1 min on 4 vCPUs (Intel Xeon).", "r²SCAN single point with independent-particle optics (20 atoms, 60 k-points, 1 k-point for the optics, 57 empty bands): 26 s on 4 vCPUs (AMD EPYC).", "Together these used 16 vCPU-minutes."]}}